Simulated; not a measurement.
{"formula": "ZrGa2", "space_group": "Cmmm", "property": "surface energy and work function", "of": {"face": "(1 1 0)", "terminations": ["Ga, with Zr at 0.65 Å beneath it as cut", "Ga, with Ga at 0.68 Å and Zr at 1.33 Å beneath it as cut"]}, "method": {"name": "r²SCAN on a slab", "program": "dft", "known_error": "In our r²SCAN tests, work functions were 0.2 eV too low on average and up to 0.7 (37 faces of 16 crystals), and five elements' mean surface energies within 21% of measurement; compounds' are untested."}, "notes": ["The surface stress is rough: in our test on one face of a metal, it went from 0.8 to 1.9 N/m with the mesh and the thickness.", "The cut breaks 25.1 Ga–Ga (2.71 to 3.10 Å), 21.5 Zr–Ga (2.77 to 2.89 Å) and 3.6 Zr–Zr (3.27 Å) bonds per nm², for the two new faces together.", "The slab's two sides differ, so its energy and stress are their means, and any pair of numbers is in the order of the terminations.", "The slab is bare and stoichiometric. A learned potential (PET-OMat) chose its cut and starting positions, from which r²SCAN relaxed it, with its middle held. A reconstruction may have been missed, and no other thickness was tried.", "The remaining notes are on the crystal's structure and ground state.", "A real form can lie above another if it is made at high pressure or temperature. DFT can also misrank two forms, as r²SCAN puts rutile above anatase, and hcp Co above bcc."], "values": {"mean_surface_energy_J_per_m2": 1.61, "work_function_eV": [4.33, 4.7], "mean_tensile_surface_stress_averaged_over_directions_N_per_m": 2.7, "outer_atoms_move_out_from_slab_middle_A": [{"Ga": -0.04}, {"Ga": 0.03}]}, "structure": {"cell": {"a": 3.98, "b": 12.92, "c": 4.131}, "sites": [["Zr", "4i", 0, 0.3506, 0], ["Ga", "2a", 0, 0, 0], ["Ga", "2c", 0.5, 0, 0.5], ["Ga", "4j", 0, 0.1789, 0.5]], "relaxed_in": "r²SCAN", "starting_structure": "a measured one from the Crystallography Open Database", "slab": {"atoms": 24, "thickness_A": 15.2, "surface_cell": {"a": 4.13, "b": 6.76, "gamma": 90.0}}}, "ground_state": {"method": "r²SCAN", "program": "dft", "energy_above_hull_meV_per_atom": 26, "magnetic_order": "none"}, "notes_on_the_results": {"notes": ["Another cut of this face gives 1.59 J/m².", "The remaining notes are on the crystal's structure and ground state.", "The crystal lies 26 meV per atom above another structure of this formula, one from our own calculations in space group Imma."]}, "run_times": {"this_property": ["The learned potential PET-OMat, first guess at the structure, which DFT may not use (6 atoms): 10 s on 4 vCPUs (AMD EPYC).", "The learned potential PET-OMat, screening and relaxations of candidate slabs, 3 runs (at most 112 atoms): from 53 s (1 face) to 3.0 min (13 faces) on 16 vCPUs (AMD EPYC), summing to 5.0 min.", "r²SCAN relaxation in a fixed cell, 5 runs (cell with vacuum): from 15 s (12 atoms, 90 k-points, 4 steps) to 73 s (24 atoms, 60 k-points, 7 steps) on 16 vCPUs (AMD EPYC), summing to 4.5 min.", "r²SCAN single point, 9 runs: from 11 s (6 atoms, 2,016 k-points) to 64 s (48 atoms, 56 k-points, cell with vacuum) on 16 vCPUs (AMD EPYC), summing to 5.1 min.", "r²SCAN single point (6 atoms, 1,792 k-points): 34 s on 4 vCPUs (AMD EPYC).", "Together these used 3.9 vCPU-hours.", "These runs were for 5 cuts of its faces together."]}}